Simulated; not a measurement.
{"material": "amorphous SiO₂/largely crystalline HfO₂ with an oxide layer of 50% Be and 50% Y", "family": "dipole layers between amorphous silica and largely crystalline hafnia", "design": {"dopant": "Be", "codopant": "Y", "share": 50}, "added_cations_1e14_per_cm2": {"Be": 3.63, "Y": 3.63}, "method": "Learned potentials made this structure. NEP89 quenched the two films, and PET-MAD relaxed them, and then, with every mass set to 25 u, melted the middle of the stack at 5000 K, held it at 3200 K for 4.5 ps, cooled it to 1400 K in 9 ps and then to 100 K, and relaxed it. r²SCAN at 500 eV (PAW, Γ point, dipole correction) then relaxed it for up to 12 steps, towards 0.12 eV/Å. Atoms tagged 0 stayed where the potentials put them, and those tagged 2 moved as one body. The undoped stacks' and crystalline oxides' values were calculated beforehand in the DFT code, with the same PAW files. A threshold shift is the vacuum step of a blank, which is the same stack with a layer of HfO₂, less this stack's.", "check_against_measurements": "This method missed its check: for six elements, differences between mean shifts were 0.32 V off, where 0.25 was allowed and predicting no change gives 0.44. That supports a large change's direction, and not its size. The other quantities are unchecked. No measured shift was compared for Be. Measured with Y alone, in other stacks: −0.14 V for 0.1 nm of its oxide, and −0.22 V for 0.7 nm (Zheng et al., IEEE Transactions on Electron Devices, 2022).", "limits": "There is no silicon channel, gate metal or fixed charge, and the layer was put at the interface by hand. The potentials have no explicit long-range electrostatics. PET-MAD's energies favour large dipoles more than r²SCAN's do, so it probably exaggerates differences between layers. The slab's free faces can set its gap. The melt's height is fixed by an assumed volume for each oxide, which the added thickness mostly repeats.", "note": "This is one small glass. Its step scatters from glass to glass by 0.6 to 1.2 V, depending on the layer, so only the mean of many is a prediction. A state's shares are as the DFT code divides it among the atoms, and another division would give other shares.", "zero_of_the_shifts": "The blank only adds HfO₂ to HfO₂, which should shift nothing, yet its vacuum step lies 0.26 ± 0.05 V from that of the stack with no layer, for an unknown cause. So the zero of these shifts is unsure by about that much, and those from the blank were mostly more negative than the measured ones. This layer's mean shift is negative from the blank and positive from the stack with no layer, so the calculation doesn't show which way it moves a threshold.", "threshold_shift_of_all_cells_V": {"mean": -0.148, "standard_error": 0.07, "cells": 128, "mean_from_the_stack_with_no_layer": 0.117}, "r2SCAN": {"vacuum_step_hafnia_less_silica_eV": -1.071, "slab_gap_eV": 4.421, "highest_filled_state_shares": {"O": 0.94, "Si": 0.0, "Hf": 0.05, "Be": 0.0, "Y": 0.01}, "lowest_empty_state_shares": {"O": 0.42, "Si": 0.0, "Hf": 0.57, "Be": 0.0, "Y": 0.0}, "threshold_shift_V": -0.574, "largest_force_left_eV_per_angstrom": 0.074, "dopants": {"Be": {"effective_coordination_number": 3.12, "oxygen_bond_angstrom": 1.562, "share_of_its_oxygens_on_Si": 0.58, "share_of_its_oxygens_on_Hf": 0.5}, "Y": {"effective_coordination_number": 5.51, "oxygen_bond_angstrom": 2.265, "share_of_its_oxygens_on_Si": 0.33, "share_of_its_oxygens_on_Hf": 0.76}}, "Si_O_Si_bridges": 42, "oxygens_on_one_Si": 12, "O_O_bonds": 0}, "structure_from_the_learned_potentials": {"cell_angstrom": [10.5, 10.5, 28.0], "elements": "O O O O O O Si Si Si O O O Si O Si Si Si Si O O O O O Si O O O Si O O Si O O O Si O O O Si O O Si O O O O O Si Si O Si O O O O O Si O O Si O Si O Si Si Si O O Si O O O O Hf Hf O Hf Hf O O Hf O O O Hf O O O O O O O Hf O Hf O O O O O Hf Hf O O O Hf Hf Hf O Hf O Hf O O O Hf O Hf O O O O O Hf O O O O O Hf O O Hf O Hf O O O Hf O O Hf Hf O Be Be O Y Be O O Y Y O O O Be O Y O O O", "tags": "110011000000110100011000011101011011011011000001000010111000010101010111122221121222212121222121212221222112111121121212212111122212111111112212111111111111111111", "positions_angstrom": [[0.078, 5.836, 12.444], [3.636, 5.245, 10.509], [2.245, 6.961, 5.838], [9.739, 0.756, 5.051], [10.496, 1.312, 10.52], [6.388, 10.236, 10.328], [4.377, 3.445, 6.619], [8.325, 4.834, 6.4], [2.793, 5.748, 6.766], [3.972, 4.904, 5.987], [1.731, 2.239, 8.689], [9.006, 8.667, 5.379], [3.369, 0.536, 11.437], [3.507, 2.506, 14.921], [6.05, 4.673, 8.627], [7.196, 0.397, 11.533], [5.438, 9.182, 6.456], [8.047, 7.608, 6.176], [8.058, 1.578, 6.822], [2.358, 1.789, 11.25], [3.669, 7.818, 10.284], [2.16, 9.079, 7.588], [0.265, 2.458, 6.628], [9.608, 6.411, 8.41], [4.755, 3.789, 8.18], [6.962, 3.825, 9.658], [3.893, 6.282, 12.799], [10.224, 10.288, 10.981], [3.973, 8.956, 5.78], [8.608, 4.184, 11.674], [6.451, 1.424, 6.7], [7.073, 2.028, 11.623], [9.948, 5.226, 15.197], [10.213, 9.863, 7.258], [9.988, 4.934, 11.215], [0.601, 3.835, 10.659], [1.187, 9.284, 5.181], [5.657, 6.13, 9.204], [5.266, 10.43, 13.841], [9.506, 5.06, 7.512], [9.626, 5.966, 9.974], [3.591, 3.913, 15.635], [5.422, 9.258, 8.099], [1.712, 4.614, 7.238], [3.032, 2.526, 6.506], [6.487, 8.022, 6.049], [5.645, 2.652, 5.988], [4.09, 6.503, 9.511], [9.346, 2.083, 5.962], [3.34, 6.514, 8.079], [2.411, 8.58, 6.053], [6.914, 4.845, 7.246], [5.938, 4.543, 11.922], [8.411, 7.38, 7.785], [0.411, 9.35, 9.794], [8.641, 10.294, 11.233], [1.197, 2.364, 10.25], [0.404, 7.352, 8.182], [8.251, 6.157, 5.463], [1.647, 2.975, 7.26], [6.047, 0.08, 5.896], [4.315, 4.916, 11.992], [5.942, 1.275, 8.233], [7.128, 3.64, 11.258], [10.173, 9.781, 5.637], [5.388, 0.024, 9.124], [8.738, 3.546, 5.478], [4.032, 0.375, 9.967], [0.667, 8.96, 8.202], [4.36, 1.032, 12.825], [0.218, 9.688, 12.398], [2.745, 9.714, 12.082], [5.864, 0.228, 15.309], [2.152, 4.391, 21.416], [9.149, 4.385, 21.422], [0.4, 0.249, 21.125], [0.406, 6.974, 22.518], [7.536, 8.084, 18.806], [5.637, 9.38, 19.237], [7.404, 5.5, 21.138], [9.358, 0.051, 17.396], [7.404, 0.251, 21.132], [5.655, 5.831, 22.949], [0.385, 2.971, 20.934], [3.902, 1.721, 22.518], [9.458, 7.642, 14.254], [2.15, 0.581, 22.935], [4.864, 4.87, 15.339], [5.649, 3.019, 22.902], [2.191, 9.319, 19.209], [2.161, 8.274, 22.881], [3.92, 8.223, 20.929], [0.397, 1.723, 22.517], [9.183, 6.866, 19.026], [3.91, 6.976, 22.517], [5.866, 6.898, 18.646], [9.156, 8.272, 22.895], [3.85, 6.485, 17.196], [2.156, 5.834, 22.941], [2.144, 3.021, 22.884], [5.656, 9.636, 21.413], [0.513, 7.994, 18.843], [9.152, 0.576, 22.942], [3.905, 0.251, 21.123], [5.66, 8.273, 22.892], [7.35, 3.074, 18.839], [5.509, 10.496, 17.373], [5.655, 4.385, 21.425], [4.013, 9.124, 17.154], [3.966, 2.579, 18.834], [2.099, 4.116, 19.333], [5.972, 5.871, 16.865], [5.647, 0.576, 22.94], [0.34, 9.167, 17.186], [2.265, 6.834, 19.206], [7.4, 1.722, 22.524], [6.006, 1.604, 18.574], [9.151, 9.635, 21.415], [6.624, 10.212, 12.928], [9.159, 5.829, 22.946], [3.91, 2.972, 20.936], [0.492, 4.046, 17.194], [3.908, 5.498, 21.133], [0.218, 9.285, 14.341], [0.363, 1.343, 17.143], [5.567, 4.042, 19.309], [9.219, 4.191, 19.191], [9.143, 3.019, 22.9], [7.398, 2.969, 20.939], [2.154, 9.64, 21.409], [9.224, 9.435, 19.227], [0.402, 5.497, 21.132], [3.973, 7.964, 18.799], [2.13, 1.645, 18.999], [0.394, 2.653, 18.735], [9.184, 10.169, 15.332], [3.584, 3.803, 17.274], [7.438, 9.533, 17.274], [2.2, 5.39, 17.81], [7.88, 6.93, 16.902], [0.4, 8.222, 20.932], [7.408, 6.976, 22.524], [9.291, 5.477, 17.473], [7.41, 8.22, 20.934], [9.972, 6.179, 13.963], [2.74, 9.468, 13.782], [1.927, 7.978, 13.906], [2.181, 7.492, 11.776], [0.697, 4.552, 15.681], [3.613, 3.662, 12.625], [3.984, 1.239, 17.302], [3.783, 7.014, 14.864], [2.169, 0.095, 17.201], [7.422, 4.39, 17.234], [2.239, 4.909, 15.479], [5.879, 7.256, 15.412], [3.77, 2.455, 13.448], [4.29, 9.162, 14.014], [7.658, 8.486, 15.232], [1.88, 10.274, 14.868], [0.576, 6.543, 17.362], [8.891, 1.694, 18.59]]}, "structure_after_r2SCAN": {"cell_angstrom": [10.5, 10.5, 28.0], "elements": "O O O O O O Si Si Si O O O Si O Si Si Si Si O O O O O Si O O O Si O O Si O O O Si O O O Si O O Si O O O O O Si Si O Si O O O O O Si O O Si O Si O Si Si Si O O Si O O O O Hf Hf O Hf Hf O O Hf O O O Hf O O O O O O O Hf O Hf O O O O O Hf Hf O O O Hf Hf Hf O Hf O Hf O O O Hf O Hf O O O O O Hf O O O O O Hf O O Hf O Hf O O O Hf O O Hf Hf O Be Be O Y Be O O Y Y O O O Be O Y O O O", "tags": "110011000000110100011000011101011011011011000001000010111000010101010111122221121222212121222121212221222112111121121212212111122212111111112212111111111111111111", "positions_angstrom": [[0.21, 5.957, 12.306], [3.73, 5.194, 10.408], [2.245, 6.961, 5.838], [9.739, 0.756, 5.051], [10.605, 1.333, 10.588], [6.41, 10.259, 10.311], [4.377, 3.445, 6.619], [8.325, 4.834, 6.4], [2.793, 5.748, 6.766], [3.972, 4.904, 5.987], [1.731, 2.239, 8.689], [9.006, 8.667, 5.379], [3.476, 0.637, 11.345], [3.828, 2.59, 14.778], [6.05, 4.673, 8.627], [7.355, 0.415, 11.411], [5.438, 9.182, 6.456], [8.047, 7.608, 6.176], [8.058, 1.578, 6.822], [2.479, 1.899, 11.213], [3.678, 7.82, 10.237], [2.16, 9.079, 7.588], [0.265, 2.458, 6.628], [9.608, 6.411, 8.41], [4.755, 3.789, 8.18], [7.01, 3.848, 9.633], [4.014, 6.375, 12.617], [10.352, 10.289, 10.982], [3.973, 8.956, 5.78], [8.677, 4.246, 11.678], [6.451, 1.424, 6.7], [7.252, 2.039, 11.532], [10.245, 5.357, 14.967], [10.213, 9.863, 7.258], [10.048, 4.983, 11.176], [0.644, 3.878, 10.621], [1.187, 9.284, 5.181], [5.693, 6.158, 9.159], [5.478, 10.576, 13.671], [9.506, 5.06, 7.512], [9.598, 5.983, 9.956], [3.928, 4.068, 15.338], [5.422, 9.258, 8.099], [1.712, 4.614, 7.238], [3.032, 2.526, 6.506], [6.487, 8.022, 6.049], [5.645, 2.652, 5.988], [4.123, 6.506, 9.482], [9.346, 2.083, 5.962], [3.34, 6.514, 8.079], [2.411, 8.58, 6.053], [6.914, 4.845, 7.246], [5.994, 4.505, 11.892], [8.411, 7.38, 7.785], [0.525, 9.365, 9.783], [8.754, 10.243, 11.057], [1.259, 2.409, 10.254], [0.404, 7.352, 8.182], [8.251, 6.157, 5.463], [1.647, 2.975, 7.26], [6.047, 0.08, 5.896], [4.382, 4.958, 11.905], [5.942, 1.275, 8.233], [7.219, 3.662, 11.225], [10.173, 9.781, 5.637], [5.412, 0.023, 9.101], [8.738, 3.546, 5.478], [4.044, 0.428, 9.857], [0.667, 8.96, 8.202], [4.563, 1.147, 12.634], [0.373, 9.659, 12.358], [2.888, 9.814, 11.984], [6.124, 0.46, 15.081], [2.535, 4.617, 21.055], [9.532, 4.611, 21.061], [0.784, 0.475, 20.764], [0.789, 7.2, 22.156], [7.907, 8.268, 18.45], [6.004, 9.583, 18.914], [7.786, 5.726, 20.776], [9.672, 0.288, 17.061], [7.786, 0.477, 20.77], [6.038, 6.057, 22.588], [0.768, 3.197, 20.572], [4.285, 1.947, 22.156], [9.717, 7.792, 14.128], [2.534, 0.807, 22.573], [5.213, 5.003, 15.035], [6.032, 3.245, 22.541], [2.517, 9.544, 18.829], [2.544, 8.5, 22.52], [4.302, 8.449, 20.568], [0.78, 1.949, 22.155], [9.567, 7.086, 18.682], [4.293, 7.202, 22.156], [6.224, 7.114, 18.315], [9.539, 8.498, 22.533], [4.214, 6.66, 16.894], [2.539, 6.06, 22.579], [2.527, 3.247, 22.522], [6.039, 9.862, 21.052], [0.874, 8.219, 18.464], [9.535, 0.802, 22.581], [4.288, 0.477, 20.762], [6.043, 8.499, 22.531], [7.718, 3.303, 18.491], [5.866, 10.706, 17.126], [6.038, 4.611, 21.064], [4.378, 9.324, 16.837], [4.334, 2.803, 18.515], [2.462, 4.334, 19.002], [6.331, 6.03, 16.562], [6.03, 0.802, 22.579], [0.662, 9.347, 16.692], [2.61, 7.055, 18.865], [7.783, 1.948, 22.163], [6.38, 1.832, 18.284], [9.534, 9.861, 21.054], [6.852, 10.235, 12.825], [9.542, 6.055, 22.585], [4.293, 3.198, 20.575], [0.873, 4.233, 16.886], [4.29, 5.724, 20.771], [0.52, 9.4, 14.399], [0.714, 1.53, 16.839], [5.946, 4.304, 18.93], [9.584, 4.409, 18.848], [9.526, 3.245, 22.539], [7.781, 3.195, 20.578], [2.537, 9.866, 21.048], [9.632, 9.651, 18.844], [0.785, 5.723, 20.77], [4.336, 8.153, 18.456], [2.489, 1.871, 18.673], [0.758, 2.859, 18.409], [9.421, 10.444, 15.034], [3.931, 4.02, 16.977], [7.77, 9.726, 16.95], [2.548, 5.596, 17.487], [8.209, 7.125, 16.595], [0.783, 8.448, 20.57], [7.791, 7.202, 22.163], [9.641, 5.685, 17.121], [7.792, 8.446, 20.573], [10.184, 6.347, 13.795], [2.977, 9.596, 13.62], [2.19, 8.116, 13.848], [2.177, 7.654, 11.712], [1.046, 4.722, 15.39], [3.616, 3.767, 12.582], [4.351, 1.436, 17.052], [4.104, 7.165, 14.628], [2.542, 0.334, 16.883], [7.802, 4.577, 16.868], [2.58, 5.067, 15.161], [6.209, 7.404, 15.106], [3.916, 2.519, 13.296], [4.528, 9.307, 13.841], [7.884, 8.73, 14.876], [2.179, 10.518, 14.605], [0.94, 6.756, 17.0], [9.224, 1.918, 18.231]]}, "run_times": ["melt and quench of 2 cells with the learned potential PET-MAD, 64 runs (162 atoms): 2,547 to 5,842 s each on 4 vCPUs (AMD EPYC, Intel Xeon).", "r²SCAN relaxation, 128 runs (162 atoms): 96 to 943 s each on 16 vCPUs (AMD EPYC, Intel Xeon).", "HSE06 single point, 4 runs (162 atoms): 410 to 901 s each on 16 vCPUs (AMD EPYC, Intel Xeon)."]}